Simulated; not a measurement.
{"formula": "Sr3SbP", "space_group": "P2_1/c", "property": "orbital make-up of the electronic states", "method": {"name": "r²SCAN+rVV10, with Löwdin's projections of the states", "program": "our DFT code", "known_error": "In our tests on 61 crystals, our DFT code and VASP agreed within 0.05 eV on a centre and 1 point on a share nine times in ten, but another choice of orbitals often changes a share by 10 to 60% of itself, and typically moves a centre by 0.1 eV, or by 0.3 for an early metal's d and 0.7 for a metal's p."}, "notes": ["Our DFT code projects the states on free atoms' orbitals, made orthogonal by Löwdin's method, and our own script averages over energy, so counts and shares are approximate.", "A shell's centre is the mean energy of the middle 80% of its filled states, over all its element's atoms, and its marks are the means around their 10% and 90% points. Its count includes its share of the bonds, so a formally empty shell has one too.", "Energies are from the valence-band top, and states are counted down to −17 eV. A shell may have gaps between its marks, so its centre is a mean and needn't be a level. Weight in a distant band can pull a mark far out, and the centre too.", "The shares of the highest filled and the lowest empty state are means over any states that are degenerate with them. Those within 0.3 eV can differ, since a flatter band nearby can outweigh that state.", "The rest of the states lies in shells that aren't named, such as most elements' outer s, or in no orbital, as between the atoms. At the lowest empty state it is so large that the named shells are a poor description. Most metals' empty p shells aren't projected on, so their neighbours' counts and shares take in part of that weight.", "The empty d shell of Sr is projected on for the shares, and not for the counts.", "The d shell of Sr is wide enough to take in part of the neighbours' states, so its weight in the filled states can be too high.", "These states are calculated without spin–orbit coupling, which would split Sb 5p.", "The remaining notes are on the crystal's structure and ground state.", "Without spin–orbit coupling, a narrow gap in r²SCAN+rVV10 of a compound of Sb, Te, Hg or Tl can be too wide as well as too narrow."], "caution": "The crystal's structure or ground state is in some doubt; see the notes after the results.", "structure": {"cell": {"a": 9.192, "b": 8.461, "c": 8.864, "beta": 99.17}, "sites": [["Sr", "4e", 0.0508, -0.0024, 0.2191], ["Sr", "4e", 0.262, 0.6136, 0.081], ["Sr", "4e", 0.3689, 0.2051, 0.9814], ["Sb", "4e", 0.4115, 0.5655, 0.7637], ["P", "4e", 0.0586, 0.218, 0.5105]], "relaxed_in": "r²SCAN+rVV10", "starting_structure": "a calculated one from the Alexandria database"}, "values": {"filled_shells": {"Sb 5s": {"electrons_per_atom": 1.8, "centre_eV": -8.12, "lower_mark_eV": -8.4, "upper_mark_eV": -7.7}, "Sb 5p": {"electrons_per_atom": 4.9, "centre_eV": -1.24, "lower_mark_eV": -2.3, "upper_mark_eV": -0.5}, "P 3p": {"electrons_per_atom": 4.9, "centre_eV": -1.05, "lower_mark_eV": -2.0, "upper_mark_eV": -0.3}}, "shares_within_0.3_eV_of_the_valence_band_top_percent": {"P 3p": 56, "Sr 4d": 22, "Sb 5p": 18, "the rest": 4}, "shares_within_0.3_eV_of_the_conduction_band_bottom_percent": {"Sr 4d": 70, "Sb 5p": 6, "P 3p": 4, "Sb 5s": 2, "the rest": 18}, "shares_of_the_highest_filled_state_percent": {"P 3p": 59, "Sr 4d": 24, "Sb 5p": 14, "the rest": 4}, "shares_of_the_lowest_empty_state_percent": {"Sr 4d": 32, "Sb 5s": 14, "Sb 5p": 6, "P 3p": 2, "the rest": 47}}, "ground_state": {"method": "r²SCAN+rVV10", "program": "our DFT code", "energy_above_hull_meV_per_atom": 43, "magnetic_order": "none"}, "notes_on_the_results": {"notes": ["The remaining notes are on the crystal's structure and ground state.", "The crystal lies 43 meV per atom above another structure of this formula, one built by analogy with a form of Ca₃SbP, in space group Pnma."]}, "run_times": {"this_property": ["Our DFT code, r²SCAN+rVV10 single point with density of states, 2 runs (20 atoms, 3×3×3 k-mesh, 294-point k-mesh for the density of states): 57 to 62 s each on 16 vCPUs (AMD EPYC).", "Of these, the runs added for the analysis of the shells (methods run: r²SCAN+rVV10) used 15 vCPU-minutes.", "Of these, the runs added for the analysis of the band edges (methods run: r²SCAN+rVV10) used 17 vCPU-minutes.", "A calculation may also rest on runs that weren't added for it."]}}